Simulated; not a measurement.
{"formula": "C16H15BrCl3NO2", "space_group": "P-1", "property": "relaxed structure and formation energy", "method": {"name": "r²SCAN+rVV10", "program": "dft", "known_error": "On molecular and organic crystals with hydrogen in our tests, none with a Hubbard U, it put 14 formation energies 0.1 eV per atom below their measured enthalpies, and made volumes 5% too small, on average. Its competing phases and elements may have used any of our builds. Put on one zero, their energies agreed within 0.13 meV per atom in nine of ten, but about one magnetic run in fifty ended in another state."}, "notes": ["The hull is built from a list of measured and predicted phases of these elements, in the same method. Most of those were relaxed by a learned potential and then loosely by DFT, which in a few left the potential's cell as it was.", "The formation energy leaves out zero-point energy, which matters with so much hydrogen, and in our tests those of compounds rich in N–H bonds lay 0.06 to 0.19 eV per atom below their measured enthalpies.", "The cohesive energy is relative to free atoms, and not to free molecules.", "An organic compound can lie far above the hull and still keep, since its bonds change only over high barriers.", "The groups are judged by their atoms' distances, and leave out bonds to metals.", "A label such as C1 counts that element's sites, in the structure's order.", "The formation energy is relative to graphite, H₂ molecules, O₂ molecules, N₂ molecules, solid Br₂ and Cl₂ molecules.", "Our list of phases has no other structure of this formula, so none was compared.", "In a crystal of molecules, the gap in r²SCAN+rVV10 was typically 35 to 45% narrower than by G₀W₀ in our tests."], "values": {"formation_energy_eV_per_atom": -0.16, "energy_above_hull_meV_per_atom": 257, "cohesive_energy_eV_per_atom": 4.75, "band_gap_eV": 2.02, "gap_is_direct": false, "least_direct_gap_eV": 2.04, "density_g_per_cm3": 1.75, "volume_Å3_per_atom": 10.98, "magnetic_order": "none", "covalent_groups_of_non_metals_per_formula_unit": {"C15H14BrNO2": 1, "CHCl3": 1}, "dimensions_of_bonding": 0, "is_polar": false, "nearest_neighbours_Å": {"H–O": 0.98, "H–N": 1.02, "C–H": 1.08, "C–O": 1.23, "C–C": 1.34, "C–N": 1.37, "C–Cl": 1.76, "C–Br": 1.91}, "neighbours": {"C1": "2 H at 1.09 and 1.10 Å (106° apart) and 2 C at 1.50 and 1.53 Å (C–C–C 115°)", "C2, C8, C15 and C16": "1 H at 1.08 to 1.09 Å and 2 C at 1.34 to 1.46 Å (C–C–C 117 to 121°)", "C3": "1 H at 1.09 Å and 2 C at 1.34 and 1.51 Å (C–C–C 124°)", "C4": "1 H at 1.10 Å and 3 C (1 at 1.50, 1 at 1.53 and 1 at 1.55 Å)", "C5": "1 O at 1.23 Å and 2 C at 1.46 and 1.50 Å", "C6 and C9": "3 C at 1.38 to 1.50 Å", "C7": "1 O at 1.44 Å and 3 C (1 at 1.51, 1 at 1.52 and 1 at 1.55 Å)", "C10": "1 H at 1.08 Å and 3 Cl (1 at 1.76, 1 at 1.77 and 1 at 1.78 Å)", "C11": "2 C at 1.38 and 1.40 Å (123° apart) and 1 Br at 1.91 Å", "C12": "1 H at 1.08 Å, 1 N at 1.37 Å and 1 C at 1.38 Å (N–C–C 111°)", "C13": "3 H at 1.09 Å and 1 C at 1.52 Å", "C14": "1 N at 1.37 Å and 2 C at 1.39 and 1.42 Å", "H1, H2, H3, H4, H5, H6, H7, H8, H10, H11, H12, H14 and H15": "1 C at 1.08 to 1.10 Å", "H9": "1 O at 0.98 Å, facing 1 O at 1.85 Å (O–H···O 159°)", "H13": "1 N at 1.02 Å, facing 1 O at 1.89 Å (N–H···O 153°)", "O1": "1 C at 1.23 Å", "O2": "1 H at 0.98 Å and 1 C at 1.44 Å", "N": "1 H at 1.02 Å and 2 C at 1.37 Å (C–N–C 109°)", "Br": "1 C at 1.91 Å", "Cl1, Cl2 and Cl3": "1 C at 1.76 to 1.78 Å"}, "lowest_mixture_of_other_formulas": [{"formula": "C", "share_of_atoms": 0.395}, {"formula": "(H3O)Cl", "space_group": "R3m", "share_of_atoms": 0.263, "formation_energy_eV_per_atom": -0.969, "structure_is_from": "the Materials Project"}, {"formula": "NH4Br", "space_group": "P-43m", "share_of_atoms": 0.158, "formation_energy_eV_per_atom": -0.6, "structure_is_from": "the Materials Project"}, {"formula": "CH4", "space_group": "I-43m", "share_of_atoms": 0.132, "formation_energy_eV_per_atom": -0.258, "structure_is_from": "the Materials Project"}, {"formula": "HCl", "space_group": "Cmc2_1", "share_of_atoms": 0.053, "formation_energy_eV_per_atom": -0.632, "structure_is_from": "the Materials Project"}], "energy_above_that_mixture_meV_per_atom": 257}, "structure": {"cell": {"a": 7.332, "b": 9.922, "c": 12.193, "alpha": 76.22, "beta": 80.75, "gamma": 77.05}, "sites": [["C", "2i", 0.0485, 0.2763, 0.4113], ["C", "2i", 0.0858, 0.04, 0.3566], ["C", "2i", 0.0896, 0.9231, 0.6734], ["C", "2i", 0.1028, 0.6709, 0.6705], ["C", "2i", 0.1632, 0.1315, 0.4068], ["C", "2i", 0.2175, 0.5304, 0.6549], ["C", "2i", 0.2204, 0.7855, 0.6601], ["C", "2i", 0.2283, 0.3807, 0.8612], ["C", "2i", 0.2646, 0.408, 0.7424], ["C", "2i", 0.26, 0.6954, 0.1488], ["C", "2i", 0.2856, 0.2436, 0.9193], ["C", "2i", 0.2871, 0.4887, 0.5538], ["C", "2i", 0.3611, 0.7418, 0.747], ["C", "2i", 0.3603, 0.2958, 0.6879], ["C", "2i", 0.3781, 0.1325, 0.8657], ["C", "2i", 0.4175, 0.1586, 0.7482], ["H", "2i", 0.0191, 0.7311, 0.5011], ["H", "2i", 0.0316, 0.6569, 0.7575], ["H", "2i", 0.1433, 0.3507, 0.3983], ["H", "2i", 0.1458, 0.9967, 0.706], ["H", "2i", 0.1733, 0.9381, 0.3492], ["H", "2i", 0.1564, 0.4631, 0.906], ["H", "2i", 0.2901, 0.7226, 0.8337], ["H", "2i", 0.283, 0.5495, 0.4679], ["H", "2i", 0.3427, 0.9014, 0.5223], ["H", "2i", 0.4024, 0.7007, 0.1584], ["H", "2i", 0.4199, 0.0272, 0.9156], ["H", "2i", 0.4414, 0.8248, 0.7383], ["H", "2i", 0.453, 0.2973, 0.5141], ["H", "2i", 0.4591, 0.6452, 0.7338], ["H", "2i", 0.4885, 0.0741, 0.705], ["O", "2i", 0.314, 0.0898, 0.4481], ["O", "2i", 0.3186, 0.8049, 0.5469], ["N", "2i", 0.3715, 0.3488, 0.5733], ["Br", "2i", 0.235, 0.2014, 0.0811], ["Cl", "2i", 0.1219, 0.7019, 0.2819], ["Cl", "2i", 0.1746, 0.842, 0.0438], ["Cl", "2i", 0.2669, 0.5335, 0.1096]], "relaxed_in": "r²SCAN+rVV10", "before_relaxation": {"source": "a measured one from the Crystallography Open Database", "space_group": "P-1", "cell": {"a": 7.509, "b": 10.122, "c": 12.542, "alpha": 76.96, "beta": 81.07, "gamma": 75.3}, "sites": [["C", "2i", 0.0387, 0.268, 0.4109], ["C", "2i", 0.0818, 0.04, 0.3507], ["C", "2i", 0.0889, 0.9217, 0.6764], ["C", "2i", 0.1059, 0.6739, 0.6718], ["C", "2i", 0.1615, 0.1299, 0.3958], ["C", "2i", 0.2189, 0.5323, 0.6567], ["C", "2i", 0.2196, 0.7823, 0.6683], ["C", "2i", 0.2235, 0.3848, 0.8565], ["C", "2i", 0.2606, 0.4111, 0.7416], ["C", "2i", 0.2656, 0.6942, 0.1533], ["C", "2i", 0.2802, 0.2503, 0.9119], ["C", "2i", 0.2902, 0.4904, 0.5598], ["C", "2i", 0.3447, 0.7368, 0.7604], ["C", "2i", 0.3558, 0.2993, 0.6882], ["C", "2i", 0.3714, 0.1395, 0.8595], ["C", "2i", 0.4108, 0.1636, 0.7467], ["H", "2i", 0.0245, 0.7419, 0.5152], ["H", "2i", 0.0375, 0.6614, 0.7451], ["H", "2i", 0.1151, 0.3344, 0.4037], ["H", "2i", 0.1327, 0.9852, 0.7025], ["H", "2i", 0.1533, 0.9532, 0.3409], ["H", "2i", 0.1627, 0.4559, 0.8939], ["H", "2i", 0.2716, 0.7194, 0.8299], ["H", "2i", 0.2843, 0.5484, 0.4908], ["H", "2i", 0.3668, 0.8677, 0.5521], ["H", "2i", 0.392, 0.6974, 0.1616], ["H", "2i", 0.4052, 0.05, 0.9007], ["H", "2i", 0.4069, 0.8089, 0.7597], ["H", "2i", 0.4246, 0.3037, 0.5285], ["H", "2i", 0.4345, 0.6532, 0.7499], ["H", "2i", 0.4724, 0.0915, 0.7106], ["O", "2i", 0.3173, 0.0917, 0.4239], ["O", "2i", 0.328, 0.7965, 0.5635], ["N", "2i", 0.3718, 0.3509, 0.5784], ["Br", "2i", 0.2316, 0.2112, 0.0682], ["Cl", "2i", 0.1401, 0.6785, 0.2828], ["Cl", "2i", 0.1648, 0.8483, 0.0703], ["Cl", "2i", 0.2754, 0.5508, 0.096]]}}, "measured": ["Measured at 296 K: a = 7.509 Å, b = 10.122 Å, c = 12.542 Å, α = 76.96°, β = 81.07° and γ = 75.30° (Organic letters, 2016; COD 1555539). The relaxed volume is 6.6% smaller. In the measured cell, the relaxed fractional coordinates put the farthest atom 0.47 Å from its measured place."], "notes_on_the_results": {"notes": ["DFT reaches this structure both by itself and after a learned potential has taken the relaxation's first steps. No distortion of lower symmetry was looked for, except any that an order of spins or orbitals brings, so the crystal may be unstable against one.", "Its volume ends 7% smaller than in the measured structure from which it began. The calculation leaves out thermal and zero-point expansion.", "The strongest bonds, judged by their lengths, form separate C₁₅H₁₄O₂NBr and CHCl₃ groups, and the shortest contact between those is H–O at 1.85 Å. That joins two of one kind of part, and not parts of different kinds. Between atoms other than H it is O–O at 2.79 Å.", "No moments survive from a start with parallel spins.", "The band gap is indirect, from the zone-boundary point k = (0, 0.5, 0) to the zone-boundary point k = (0.5, 0.5, 0.5). The least direct gap lies at the zone-boundary point k = (0.5, 0.5, 0). Here k is in the reciprocal axes of the conventional cell."]}, "run_times": {"relaxation_and_ground_state": ["The learned potential PET-MAD, first guess at the structure, which DFT may not use (76 atoms): 69 s on 4 vCPUs (AMD EPYC).", "r²SCAN+rVV10 single point, 2 runs (76 atoms, 12 k-points, spin-polarised): 11 to 41 s each on 16 vCPUs.", "r²SCAN+rVV10 relaxation, 5 runs (76 atoms): from 21 s (60 k-points, 2 steps) to 81 s (8 k-points, 15 steps) on 16 vCPUs, summing to 3.3 min.", "r²SCAN+rVV10 single point with band energies, 3 runs (76 atoms, 12 k-points): from 18 s (bands at 15 k-points) to 61 s (bands at 83 k-points) on 16 vCPUs (Intel Xeon), summing to 1.8 min.", "Together these used 1.7 vCPU-hours."]}}